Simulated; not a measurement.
{"formula": "BaNiO2", "space_group": "Cmcm", "property": "point defect", "of": {"defect": "La on Ba's site"}, "method": {"name": "r²SCAN supercell at one k-point, searched from several starting structures in PBEsol, relaxed in VASP, given its energies by single points in our DFT code, corrected for its size, and set against HSE06's band edges", "program": "VASP 6.6.1 for the supercells' structures, with our DFT code for their energies, our DFT code for the band edges and the permittivity, and pydefect 0.10.1 for the correction", "known_error": "Twenty donors' levels were 0.15 eV from measured ones on average, but the seven deeper than 0.1 eV were 0.4 off and the worst 1.4; formation energies were 0.5 eV off for Schottky and Frenkel pairs, nearly all in halides, and a like calculation of neutral oxygen vacancies was 0.8 eV off. All those tests but the oxygen vacancies' had VASP's energies for the supercells, and not our DFT code's. The cells weren't relaxed again in our DFT code, which would usually change the energies only slightly."}, "notes": ["Charges from +1 to −1 were calculated, in a supercell of 48 atoms whose images lie 9.5 Å apart. There, at one mean-value k-point, away from Γ, VASP relaxed eight defect structures with PBEsol, and then, with r²SCAN, the best at each charge that the defect held. A relaxation stops, often at its first step in the second functional, once it is predicted to gain under 4 meV more in the first or 8 meV in the second, and that gain is counted. One that runs out of steps may have up to 50 meV left. The size correction (after Kumagai and Oba) uses a static permittivity of 11 to 74 by axis.", "Only the nearest neighbours are listed, so longer bonds may be left out. The host's Ni may turn high-spin beside a defect, which wasn't sought, so lower states may have been missed. In such a compound of Ni, HSE06's gap may be too wide as well as too narrow, and the levels' depths err with it. The edges' error also passes into the formation energies of charged states, and of those with a shallow or localised carrier."], "caution": "Some of these results are doubtful; see the notes after them.", "values": {"host_band_gap_eV": 2.68, "stable_charges": [1, 0], "further_charges_may_be_stable": true, "transition_levels": [{"charges": "+1/0", "above_valence_band_eV": null, "below_conduction_band_eV": null}], "formation_energy_with_fermi_level_at_valence_band_top_eV": {"+1": -0.32, "0": null}, "formation_energy_with_fermi_level_in_mid_gap_eV": 1.02, "growth_for_these_energies": {"favours_the_defect": "most", "chemical_potentials_from_elements_at_0_K_eV": {"La": -5.72, "Ba": -3.58}, "in_equilibrium_with": ["elemental Ni", "solid La₂NiO₄ from the Materials Project"]}}, "structure": {"cell": {"a": 5.707, "b": 9.254, "c": 4.75}, "sites": [["Ba", "4c", 0, 0.3449, 0.25], ["Ni", "4a", 0, 0, 0], ["O", "8g", 0.2192, 0.0795, 0.25]], "relaxed_in": "r²SCAN", "starting_structure": "a calculated one from the Materials Project"}, "ground_state": {"method": "r²SCAN", "program": "our DFT code", "energy_above_hull_meV_per_atom": 0, "magnetic_order": "none"}, "notes_on_the_results": {"notes": ["Aligned by the mean electrostatic potential, HSE06's valence-band top lies 1.36 eV below r²SCAN's, and its conduction-band bottom 0.50 eV above r²SCAN's, whose gap is 0.82 eV with the supercell's settings. Unless it is said below, a deep level stays put while those edges move, so its depth changes by that edge's shift.", "The formation energies and levels are from single points in our DFT code with r²SCAN, at the same k-point, on the structures that VASP relaxed: the perfect cell's and the defect's at charges of +1 and 0. The elements' energies are our DFT code's too, as the chemical potentials are. The structures, the spins, the orbitals that decide which states count and the band masses are VASP's. So are r²SCAN's own gap and band edges above.", "The level (+1/0) isn't settled: at a charge of 0, not every starting structure settled in the search for a distortion that traps its electron. It isn't known whether the defect can turn negative.", "At a charge of +1, it has 6 O at 2.50 to 2.58 Å, where Ba had 8 O at 2.70 to 2.95 Å (of which 2 O are now 3.27 Å away), and lies 0.4 Å off the site.", "Where La has a partly filled d or f shell, its levels are less sure, since r²SCAN misplaces such a shell. At a charge of −1 the extra electrons spread widely from each of the search's usual starting structures that settled in PBEsol, whose conduction band lies too low. So four distorted starting structures were relaxed again at a k-point where that band lies 0.15 eV higher. None gave a settled structure with those electrons localised in the gap. A DX centre isn't ruled out.", "These further numbers aren't settled. By r²SCAN's own states, at +1 and 0, (+1/0) lies 0.49 eV inside the conduction band. A carrier in a wide orbital is counted from its band edge there, and moves with it from r²SCAN to HSE06. The energy of so spread a hole depends on the cell. At its one k-point, the perfect crystal's highest filled level lies 0.17 eV below the valence-band top. At a charge of 0 the search for a trapped electron found one that is bound by 0.66 eV, but its level reached the gap's other edge, where this method can't follow it. The distortion that traps the electron costs 0.64 eV, so that its light would peak at 1.38 eV.", "These numbers aren't settled, and are only for information. With the Fermi level at the valence-band top, the formation energy came out at 2.33 eV or less at a charge of 0. A bound isn't a run's energy, but that of the next charge with a weakly bound carrier added.", "O₂ is taken as no richer than at 1000 K and 1 bar, and all else is at 0 K. With the Fermi level less than 0.32 eV above the valence-band top its energy is below zero, so it would form until it had pushed the Fermi level back.", "The remaining notes are on the crystal's structure and ground state.", "At its size, the gap in r²SCAN is typically 20 to 40% too narrow, by our tests, and can be under half the real one."]}, "run_times": {"this_property": ["Our DFT code, r²SCAN single point, 4 runs: from 6 s (8 atoms, 72 k-points) to 61 s (48 atoms, 1 k-point, spin-polarised) on 4 vCPUs, summing to 2.0 min.", "Our DFT code, HSE06 single point with band energies (8 atoms, 126 k-points, bands at 5 k-points): 72 s on 16 vCPUs (AMD EPYC).", "Our DFT code, r²SCAN single point with band energies (8 atoms, 180 k-points, bands at 4 k-points): 7 s on 4 vCPUs (AMD EPYC).", "Our DFT code, r²SCAN DFPT Γ-point phonons, permittivity and Born charges with their ground state (8 atoms, 216 k-points, further k-points of its own for the field's response): 41 s on 16 vCPUs (AMD EPYC).", "Our DFT code, r²SCAN DFPT Γ-point phonons with their ground state (8 atoms, 756 k-points): 35 s on 16 vCPUs (AMD EPYC).", "pydefect, finite-size charge corrections, 14 runs: 2 to 4 s each on 4 vCPUs, summing to 33 s.", "Its runs, timed or not, include those on the perfect crystal, and any on an element, but not those behind its hull of competing phases."]}}